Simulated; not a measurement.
{"formula": "Hf3Co2Ir", "space_group": "P4/mmm", "property": "magnetic ground state among collinear orders", "method": {"name": "r²SCAN", "program": "dft", "known_error": "On metals of V to Ni other than oxides and halides in our tests, it told rightly whether a magnet has a net moment or is an antiferromagnet in 82 of 96, made strong magnets' net moments 14% too large on average, and gave moments to 13 of 22 that have no magnetic order. Its competing phases and elements may have used any of our builds. Put on one zero, their energies agreed within 0.13 meV per atom in nine of ten, but about one magnetic run in fifty ended in another state."}, "notes": ["The moments are spins alone, and a site's is that within a sphere whose radius is about 0.4 of its atom's shortest bond.", "A label such as Hf1 counts that element's sites, in the structure's order.", "The values with spin–orbit coupling rest on a further run, with no atom moved and the spins started along c. All the others leave it out.", "The polarisation is averaged over about 0.1 eV.", "Moments that are too large can reverse the polarisation's sign, as they do in iron.", "r²SCAN puts the magnetic metals Cr, Fe and Co too low in energy beside many of their compounds, so one that has been made can seem unstable, most of all where that element is among its competing phases.", "In our tests r²SCAN made most magnetic metals' net moments too large, a few by over half. A weak moment can be several times too large, and even a large one may not be real."], "caution": "Some of these results are doubtful; see the notes after them.", "structure": {"cell": {"a": 3.217, "c": 9.553}, "sites": [["Hf", "1a", 0, 0, 0], ["Hf", "2g", 0, 0, 0.3272], ["Co", "2h", 0.5, 0.5, 0.1666], ["Ir", "1d", 0.5, 0.5, 0.5]], "relaxed_in": "r²SCAN", "starting_structure": "a calculated one from the Alexandria database"}, "values": {"magnetic_order": "ferromagnetic", "kind_of_order_is_decided_in_this_method": true, "net_moment_μB_per_formula_unit": 2.58, "magnetisation_T": 0.3, "site_moments_μB": {"Hf1": -0.13, "Hf2": -0.06, "Co": 1.54, "Ir": 0.2}, "spin_polarisation_at_fermi_level_percent": 42, "with_spin_orbit": {"sizes_of_spin_moments_μB": {"Co": 1.55, "Ir": 0.35}, "net_spin_moment_μB_per_formula_unit": 2.76}, "without_it_on_the_same_k_points": {"sizes_of_spin_moments_μB": {"Co": 1.55, "Ir": 0.36}, "net_spin_moment_μB_per_formula_unit": 2.76}, "list_of_orders": [{"order": "parallel spins", "energy_meV_per_magnetic_atom": 0}, {"order": "spins opposed in none of the Co–Co pairs at 3.18 Å, none at 3.22 Å and all at 6.37 Å", "energy_meV_per_magnetic_atom": 18.0}, {"order": "spins opposed in none of the Co–Co pairs at 3.18 Å, 1/4 at 3.22 Å and none at 6.37 Å", "energy_meV_per_magnetic_atom": 25}, {"order": "spins opposed in all of the Co–Co pairs at 3.18 Å, none at 3.22 Å and none at 6.37 Å", "energy_meV_per_magnetic_atom": 58}]}, "ground_state": {"method": "r²SCAN", "program": "dft", "energy_above_hull_meV_per_atom": 22}, "notes_on_the_results": {"notes": ["By their coarse meshes of k-points, the list's energies can be several meV off.", "This is the lowest state found from 14 collinear starts. The list's distances and energies, per Co, are from rougher runs with fewer k-points, on the structure relaxed from parallel spins. With the two compared states relaxed and with the full k-points, the best other state lies 11.9 meV per Co higher. The list leaves out further states, from +80 up."]}}